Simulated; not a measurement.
{"subject": "Diffusion of Ar along the Σ5 (210)[001] symmetric tilt boundary of Ir (fcc)", "series": ["Solutes and the host's own atoms diffusing along the Σ5 (210)[001] symmetric tilt boundary of Ir (fcc), in which the moving element changes", "Diffusion of Ar along grain boundaries of Ir (fcc), in which the boundary changes", "Diffusion of Ar along the Σ5 (210)[001] symmetric tilt boundary of metals, in which the host changes"], "method": "Plane-wave PAW r²SCAN, at a cutoff of 570 eV, with no spin–orbit coupling, zero-point energy, tunnelling or entropy. The periodic cell has 150 sites and one defect, 8.6 Å from its images. Its size is fixed, as are the atoms at its second boundary, 13.3 Å away. The perfect crystal's cell has 108 sites, and meshes that are about as dense. A learned potential proposed the defect's forms and the hops between them, some of several atoms at once, within about 4.5 Å of the boundary. An optimiser of ours then relaxed on r²SCAN's forces the forms that might be lowest, and the forms and saddles of the lowest routes, aiming at 0.03 eV/Å, on 5 k-points and with a Gaussian smearing of 0.25 eV. Those runs had no spin. It passed by those of the host's hops that the potential, corrected by the case's DFT results, put about 0.3 eV or more under their route's top. Hops in which atoms pass from site to site in a ring round the cell were left out. Each relaxed hop was traced from end to end, in steps that move no atom by more than about 1 Å, so a short one may have no points but its ends and its top. No frequencies were calculated. Each energy is a single point on 25 k-points, with a search for lower electronic states, extrapolated from a smearing of 0.15 eV. There the program solves a few k-points and interpolates to the rest, and the search's trials take a coarser mesh. The other methods are such single points on r²SCAN's deciding structures, on 25 k-points, scaled to their own volume of Ir: PBEsol (330 eV, lengths × 0.9959) and RPBE (330 eV, lengths × 1.011). Lengths, charges and moments are r²SCAN's. A route is a chain of hops that carries Ar on without end, at least partly along the named direction, and its migration barrier is its highest point over that defect's lowest form. A guest and its vacancy or extra atom travel together, within about half the cell's width, so routes on which they part are left out. Each activation energy counts from the lowest state in its own cell, so where the boundary binds the mover it can have a higher one than the crystal and still carry more. An activation energy adds the cost of forming that defect from the lowest state of Ar in the same cell, with the host's atoms taken from or given to the perfect crystal.", "known_errors": "In random cases without a gap, a second search, twice as hard and on another potential, changed the easiest direction's value by 0.03 eV on average (2% of the mean value), and by over 0.1 eV in 4 of 32, and the other direction's by 0.02 eV on average (1% of the mean value), and by over 0.1 eV in 3 of 32. In tests, mostly of metals' grain boundaries, a new search in a cell of about twice the area changed the easiest direction's value by 0.15 eV on average (8% of the mean value), and by over 0.1 eV in 7 of 12, and the other direction's by 0.13 eV on average (6% of the mean value), and by over 0.1 eV in 3 of 11. One ordered boundary or interface at 0 K isn't a real one, which is more disordered and has many routes.", "lab_check": "This sort missed its lab check, of activation energies in metals. Differences between guests in one metal were off by 0.41 eV, or 148% of their measured size. Differences between metals' self-diffusion were off by 0.50 eV, or 54% of their measured size. Most guests' measurements are of the triple product, which includes segregation, and were compared with the route's top over the guest in the perfect crystal. The median of three of our higher-energy boundaries stood for a polycrystal. Each was taken in its easiest direction, though a real polycrystal needs the harder ones too.", "clean_boundary": {"method": "r²SCAN", "crystal": "fcc", "sigma": 5, "disorientation_deg": 36.87, "energy_J_m2": 1.634, "excess_volume_A": 0.4, "work_of_separation_J_m2": 5.07, "roomiest_hole_radius_A": 2.25, "roomiest_hole_radius_in_the_bulk_A": 1.92, "repeat_in_coincidence_cells": 1, "found_by": "A search of 5,099 trials on interatomic potentials, ranked by the learned PET-MAD, varied the grains' slide, the boundary's number of atoms and its repeat, at the crystal's composition. r²SCAN relaxed the lowest candidates, and this is the lowest of those that ended soundly, or the simplest that ties with it."}, "doubts": ["Some of these results are doubtful; see the notes after them."], "in_the_perfect_crystal": [{"defect": "Ar on a site", "searched": {"PET-MAD": {"starts": 5, "forms": 1}, "r²SCAN": {"forms": 1}}, "forms": [{"form": "A", "Ar": {"neighbours_A": {"Ir": [2.8, 2.8, 2.8, 2.8, 2.8, 2.8, 2.8, 2.8, 2.8, 2.8, 2.8, 2.8]}, "next_atom_beyond_those_A": 3.81, "Voronoi_volume_A3": 15.5, "from_the_nearest_Ir_site_A": 0.0, "Bader_charge_e": -0.08}, "over_the_lowest_form_eV": {"r²SCAN": 0.0}}], "lowest_form_over_the_lowest_state_of_Ar_here_eV": {"r²SCAN": 0.14, "PBEsol": 0.0, "RPBE": 0.05}}, {"defect": "Ar in place of Ir, with one Ir vacancy", "searched": {"PET-MAD": {"starts": 20, "forms": 5, "paths": 8}, "r²SCAN": {"forms": 2, "paths": 1}}, "forms": [{"form": "A", "Ar": {"neighbours_A": {"Ir": [2.49, 2.49, 2.49, 2.49]}, "next_atom_beyond_those_A": 3.08, "Voronoi_volume_A3": 18.5, "from_the_nearest_Ir_site_A": 1.36, "Bader_charge_e": -0.04}, "emptiest_Ir_site_before_it_was_emptied": {"neighbours_A": {"Ir": [2.72, 2.72, 2.72, 2.72, 2.72, 2.72, 2.72, 2.72, 2.72, 2.72, 2.72, 2.72]}, "next_atom_beyond_those_A": 3.84, "Voronoi_volume_A3": 14.2}, "nearest_atom_to_that_site_now_A": 1.36, "Ar_to_that_A": 1.36, "over_the_lowest_form_eV": {"r²SCAN": 0.0}}, {"form": "B", "Ar": {"neighbours_A": {"Ir": [2.77, 2.77, 2.78, 2.78, 2.78, 2.8, 2.8, 2.82, 2.82, 2.83, 2.85, 2.85]}, "next_atom_beyond_those_A": 3.75, "Voronoi_volume_A3": 15.6, "from_the_nearest_Ir_site_A": 0.08, "Bader_charge_e": -0.07}, "emptiest_Ir_site_before_it_was_emptied": {"neighbours_A": {"Ir": [2.72, 2.72, 2.72, 2.72, 2.72, 2.72, 2.72, 2.72, 2.72, 2.72, 2.72, 2.72]}, "next_atom_beyond_those_A": 3.84, "Voronoi_volume_A3": 14.2}, "nearest_atom_to_that_site_now_A": 2.59, "Ar_to_that_A": 4.63, "over_the_lowest_form_eV": {"r²SCAN": 1.69}}], "lowest_form_over_the_lowest_state_of_Ar_here_eV": {"r²SCAN": 0.0, "PBEsol": 0.19, "RPBE": 0.0}, "main_hops": [{"hop": 1, "between_forms": ["A", "B"], "atoms_that_move_A": [["Ir", 2.56], ["Ar", 1.29]], "Ar_at_the_top": {"neighbours_A": {"Ir": [2.5, 2.51, 2.67, 2.72, 2.86, 2.89, 2.95, 3.01, 3.02]}, "next_atom_beyond_those_A": 3.14, "Voronoi_volume_A3": 16.6, "Bader_charge_e": -0.06}, "top_over_its_two_ends_eV": {"r²SCAN": [3.17, 1.48]}, "top_over_the_lowest_form_eV": {"r²SCAN": 3.17}}], "lowest_route_in_any_direction": {"hops_in_a_repeat": 4, "repeat_A": 2.72, "highest_hop": 1, "migration_barrier_eV": {"r²SCAN": 3.17, "PBEsol": 3.27, "RPBE": 2.95}}}, {"defect": "Ar as an interstitial, or on a site beside an interstitial Ir atom", "not_calculated": "The learned potential put this defect's forms, and any routes that it found, over 1 eV above another's."}], "at_the_boundary": [{"defect": "Ar on a site", "searched": {"PET-MAD": {"starts": 26, "forms": 10}, "r²SCAN": {"forms": 1}}, "forms": [{"form": "A", "Ar": {"height_A": 0.03, "neighbours_A": {"Ir": [2.86, 2.87, 2.92, 2.92, 2.92, 2.92, 2.97, 2.97, 2.98, 2.98, 3.01, 3.02]}, "next_atom_beyond_those_A": 3.8, "Voronoi_volume_A3": 18.7, "from_the_nearest_Ir_site_A": 0.07, "Bader_charge_e": -0.06}, "over_the_lowest_form_eV": {"r²SCAN": 0.0}}], "lowest_form_over_the_lowest_state_of_Ar_here_eV": {"r²SCAN": 0.69, "PBEsol": 0.51, "RPBE": 0.72}}, {"defect": "Ar in place of Ir, with one Ir vacancy", "searched": {"PET-MAD": {"starts": 224, "forms": 195, "paths": 730}, "r²SCAN": {"forms": 16, "paths": 13, "further_tops_looked_at": 28}}, "forms": [{"form": "A", "Ar": {"height_A": 0.03, "neighbours_A": {"Ir": [2.85, 2.9, 2.9, 3.19, 3.19, 3.2, 3.2, 3.33, 3.34, 3.45, 3.46, 3.46, 3.46]}, "next_atom_beyond_those_A": 3.65, "Voronoi_volume_A3": 22.5, "from_the_nearest_Ir_site_A": 1.22, "Bader_charge_e": -0.06}, "emptiest_Ir_site_before_it_was_emptied": {"height_A": 1.17, "neighbours_A": {"Ir": [2.41, 2.62, 2.62, 2.62, 2.64, 2.69, 2.69, 2.83, 2.85, 2.85]}, "next_atom_beyond_those_A": 3.68, "Voronoi_volume_A3": 14.9}, "nearest_atom_to_that_site_now_A": 1.22, "Ar_to_that_A": 1.22, "over_the_lowest_form_eV": {"r²SCAN": 0.0}}, {"form": "B", "Ar": {"height_A": 0.81, "neighbours_A": {"Ir": [2.49, 2.67, 2.84, 2.92, 3.07, 3.09, 3.17]}, "next_atom_beyond_those_A": 3.27, "Voronoi_volume_A3": 21.9, "from_the_nearest_Ir_site_A": 1.38, "Bader_charge_e": -0.03}, "emptiest_Ir_site_before_it_was_emptied": {"height_A": 0.02, "neighbours_A": {"Ir": [2.8, 2.8, 2.8, 2.8, 2.81, 2.83, 2.85, 2.85, 2.87, 2.87, 2.92, 2.94]}, "next_atom_beyond_those_A": 3.84, "Voronoi_volume_A3": 16.9}, "nearest_atom_to_that_site_now_A": 1.46, "Ar_to_that_A": 1.46, "over_the_lowest_form_eV": {"r²SCAN": 1.1}}, {"form": "C", "Ar": {"height_A": 0.07, "neighbours_A": {"Ir": [2.88, 2.89, 2.89, 2.9, 2.94, 2.95, 2.97, 2.97, 2.97, 3.0, 3.01, 3.02]}, "next_atom_beyond_those_A": 3.75, "Voronoi_volume_A3": 18.8, "from_the_nearest_Ir_site_A": 0.09, "Bader_charge_e": -0.06}, "emptiest_Ir_site_before_it_was_emptied": {"height_A": 2.81, "neighbours_A": {"Ir": [2.62, 2.62, 2.71, 2.71, 2.71, 2.72, 2.73, 2.74, 2.74, 2.74, 2.74, 2.94]}, "next_atom_beyond_those_A": 3.82, "Voronoi_volume_A3": 14.3}, "nearest_atom_to_that_site_now_A": 2.36, "Ar_to_that_A": 4.77, "over_the_lowest_form_eV": {"r²SCAN": 1.98}}, {"form": "D", "Ar": {"height_A": 0.97, "neighbours_A": {"Ir": [2.49, 2.6, 2.74, 2.83, 2.9, 2.99, 3.01, 3.17]}, "next_atom_beyond_those_A": 3.21, "Voronoi_volume_A3": 18.3, "from_the_nearest_Ir_site_A": 0.92, "Bader_charge_e": -0.06}, "emptiest_Ir_site_before_it_was_emptied": {"height_A": 1.23, "neighbours_A": {"Ir": [2.41, 2.62, 2.62, 2.63, 2.64, 2.69, 2.69, 2.81, 2.87, 2.87]}, "next_atom_beyond_those_A": 3.68, "Voronoi_volume_A3": 15.0}, "nearest_atom_to_that_site_now_A": 2.23, "Ar_to_that_A": 3.17, "over_the_lowest_form_eV": {"r²SCAN": 2.2}}], "lowest_form_over_the_lowest_state_of_Ar_here_eV": {"r²SCAN": 0.0, "PBEsol": 0.0, "RPBE": 0.0}, "main_hops": [{"hop": 1, "between_forms": ["B", "one that isn't listed"], "atoms_that_move_A": [["Ir", 2.01]], "Ir_at_the_top": {"height_A": 0.82, "neighbours_A": {"Ir": [2.38, 2.39, 2.57, 2.81, 2.87], "Ar": [2.61]}, "next_atom_beyond_those_A": 2.99, "Voronoi_volume_A3": 17.3, "Bader_charge_e": 0.06}, "top_over_the_lowest_form_eV": {"r²SCAN": 2.78}}, {"hop": 2, "between_forms": ["one that isn't listed", "C"], "atoms_that_move_A": [["Ir", 2.26], ["Ar", 0.91]], "Ar_at_the_top": {"height_A": 0.17, "neighbours_A": {"Ir": [2.56, 2.72, 2.82, 2.96, 3.0, 3.02, 3.08, 3.16, 3.22, 3.27, 3.3]}, "next_atom_beyond_those_A": 3.32, "Voronoi_volume_A3": 19.7, "Bader_charge_e": -0.05}, "top_over_the_lowest_form_eV": {"r²SCAN": 2.86}}, {"hop": 3, "between_forms": ["C", "B"], "atoms_that_move_A": [["Ir", 2.52], ["Ar", 1.37]], "Ar_at_the_top": {"height_A": 0.31, "neighbours_A": {"Ir": [2.69, 2.85, 2.88, 2.88, 2.89, 2.99, 3.01, 3.08, 3.25, 3.25, 3.29, 3.35]}, "next_atom_beyond_those_A": 3.63, "Voronoi_volume_A3": 20.2, "Bader_charge_e": -0.05}, "top_over_its_two_ends_eV": {"r²SCAN": [0.9, 1.78]}, "top_over_the_lowest_form_eV": {"r²SCAN": 2.88}}, {"hop": 4, "between_forms": ["one that isn't listed", "one that isn't listed"], "atoms_that_move_A": [["Ir", 1.78]], "Ir_at_the_top": {"height_A": 0.78, "neighbours_A": {"Ir": [2.53, 2.58, 2.59, 2.84, 2.91, 2.93, 2.95, 3.1, 3.18], "Ar": [2.8]}, "next_atom_beyond_those_A": 3.4, "Voronoi_volume_A3": 17.6, "Bader_charge_e": 0.0}, "top_over_the_lowest_form_eV": {"r²SCAN": 3.38}}, {"hop": 5, "between_forms": ["A", "D"], "atoms_that_move_A": [["Ir", 3.0], ["Ar", 2.4]], "Ar_at_the_top": {"height_A": 0.72, "neighbours_A": {"Ir": [2.29, 2.7, 2.71, 2.77, 2.98, 3.05]}, "next_atom_beyond_those_A": 3.13, "Voronoi_volume_A3": 18.2, "Bader_charge_e": -0.05}, "top_over_its_two_ends_eV": {"r²SCAN": [3.43, 1.22]}, "top_over_the_lowest_form_eV": {"r²SCAN": 3.43}}], "lowest_route_along_[001]": {"hops_in_a_repeat": 10, "repeat_A": {"[001]": 3.85, "[1-20]": 0.0}, "highest_hop": 3, "migration_barrier_eV": {"r²SCAN": 2.88, "PBEsol": 3.09, "RPBE": 2.77}}, "lowest_route_along_[1-20]": {"hops_in_a_repeat": 9, "repeat_A": {"[001]": 1.92, "[1-20]": 4.3}, "highest_hop": 5, "migration_barrier_eV": {"r²SCAN": 3.43, "PBEsol": 3.34, "RPBE": 3.3}}}, {"defect": "Ar as an interstitial, or on a site beside an interstitial Ir atom", "searched": {"PET-MAD": {"starts": 156, "forms": 60, "paths": 893}, "r²SCAN": {"forms": 9, "paths": 7, "further_tops_looked_at": 9}}, "forms": [{"form": "A", "Ar": {"height_A": 0.03, "neighbours_A": {"Ir": [2.75, 2.77, 2.85, 2.92, 2.93, 2.96, 2.99, 2.99, 3.0, 3.12, 3.14, 3.16, 3.16]}, "next_atom_beyond_those_A": 3.67, "Voronoi_volume_A3": 18.6, "from_the_nearest_Ir_site_A": 0.22, "Bader_charge_e": -0.06}, "Ir_atom_farthest_off_a_site": {"height_A": 0.05, "neighbours_A": {"Ir": [2.4, 2.41, 2.54, 2.55, 2.55, 2.56, 2.61, 2.74], "Ar": [2.85]}, "next_atom_beyond_those_A": 3.19, "Voronoi_volume_A3": 13.4, "from_the_nearest_Ir_site_A": 2.13}, "Ar_to_that_A": 2.85, "host_atoms_well_off_their_sites": 1, "over_the_lowest_form_eV": {"r²SCAN": 0.0}}, {"form": "B", "Ar": {"height_A": 0.04, "neighbours_A": {"Ir": [2.63, 2.67, 2.83, 2.89, 2.89, 2.9, 2.9, 3.14, 3.14, 3.19, 3.19, 3.21, 3.21]}, "next_atom_beyond_those_A": 3.81, "Voronoi_volume_A3": 18.3, "from_the_nearest_Ir_site_A": 0.38, "Bader_charge_e": -0.06}, "Ir_atom_farthest_off_a_site": {"height_A": 0.04, "neighbours_A": {"Ir": [2.42, 2.42, 2.52, 2.52, 2.52, 2.52, 2.77, 2.77], "Ar": [2.83]}, "next_atom_beyond_those_A": 3.22, "Voronoi_volume_A3": 13.6, "from_the_nearest_Ir_site_A": 2.14}, "Ar_to_that_A": 2.83, "host_atoms_well_off_their_sites": 1, "over_the_lowest_form_eV": {"r²SCAN": 0.27}}, {"form": "C", "Ar": {"height_A": 0.85, "neighbours_A": {"Ir": [2.41, 2.42, 2.59, 2.77, 2.8, 2.96]}, "next_atom_beyond_those_A": 3.06, "Voronoi_volume_A3": 17.0, "from_the_nearest_Ir_site_A": 0.88, "Bader_charge_e": -0.07}, "Ir_atom_farthest_off_a_site": {"height_A": 0.15, "neighbours_A": {"Ir": [2.35, 2.48, 2.53, 2.53, 2.59, 2.59, 2.78, 2.91, 2.92], "Ar": [2.8]}, "next_atom_beyond_those_A": 3.46, "Voronoi_volume_A3": 13.8, "from_the_nearest_Ir_site_A": 2.01}, "Ar_to_that_A": 2.8, "host_atoms_well_off_their_sites": 1, "over_the_lowest_form_eV": {"r²SCAN": 0.95}}, {"form": "D", "Ar": {"height_A": 0.03, "neighbours_A": {"Ir": [2.31, 2.31, 2.42, 2.53, 2.54]}, "next_atom_beyond_those_A": 2.94, "Voronoi_volume_A3": 14.5, "from_the_nearest_Ir_site_A": 1.89, "Bader_charge_e": -0.12}, "over_the_lowest_form_eV": {"r²SCAN": 1.56}}], "lowest_form_over_the_lowest_state_of_Ar_here_eV": {"r²SCAN": 2.27, "PBEsol": 2.09, "RPBE": 2.15}, "main_hops": [{"hop": 1, "between_forms": ["B", "D"], "atoms_that_move_A": [["Ar", 2.57], ["Ir", 2.34]], "Ar_at_the_top": {"height_A": 0.04, "neighbours_A": {"Ir": [2.35, 2.35, 2.47, 2.48, 2.53]}, "next_atom_beyond_those_A": 3.07, "Voronoi_volume_A3": 15.8, "Bader_charge_e": -0.09}, "top_over_its_two_ends_eV": {"r²SCAN": [1.69, 0.41]}, "top_over_the_lowest_form_eV": {"r²SCAN": 1.96}}, {"hop": 2, "between_forms": ["C", "A"], "atoms_that_move_A": [["Ir", 2.39], ["Ar", 2.24], ["Ir", 2.17]], "Ar_at_the_top": {"height_A": 0.44, "neighbours_A": {"Ir": [2.37, 2.62, 2.66]}, "next_atom_beyond_those_A": 2.97, "Voronoi_volume_A3": 20.1, "Bader_charge_e": -0.04}, "top_over_its_two_ends_eV": {"r²SCAN": [1.23, 2.19]}, "top_over_the_lowest_form_eV": {"r²SCAN": 2.19}}], "lowest_route_along_[001]": {"hops_in_a_repeat": 3, "repeat_A": {"[001]": 3.84, "[1-20]": 0.0}, "highest_hop": 1, "migration_barrier_eV": {"r²SCAN": 1.96, "PBEsol": 1.72, "RPBE": 1.98}}, "lowest_route_along_[1-20]": {"hops_in_a_repeat": 10, "repeat_A": {"[001]": 1.92, "[1-20]": 4.3}, "highest_hop": 2, "migration_barrier_eV": {"r²SCAN": 2.19, "PBEsol": 2.3, "RPBE": 1.99}}}], "result": {"in the perfect crystal": {"carried_in_r²SCAN_by": "Ar in place of Ir, with one Ir vacancy", "activation_energy_eV": {"r²SCAN": 3.17, "PBEsol": 3.46, "RPBE": 2.95}}, "along [001]": {"carried_in_r²SCAN_by": "Ar in place of Ir, with one Ir vacancy", "activation_energy_eV": {"r²SCAN": 2.88, "PBEsol": 3.09, "RPBE": 2.77}}, "along [1-20]": {"carried_in_r²SCAN_by": "Ar in place of Ir, with one Ir vacancy", "activation_energy_eV": {"r²SCAN": 3.43, "PBEsol": 3.34, "RPBE": 3.3}}, "segregation_energy_eV_negative_if_bound": {"r²SCAN": -2.98, "PBEsol": -2.73, "RPBE": -2.99}, "easiest_top_over_the_lowest_state_in_the_perfect_crystal_eV": {"r²SCAN": -0.11, "PBEsol": 0.36, "RPBE": -0.22}, "easiest_direction_less_the_perfect_crystal_eV": {"r²SCAN": -0.29, "PBEsol": -0.37, "RPBE": -0.18}, "agreement": "The methods agree on the sign. In r²SCAN, PBEsol and RPBE the activation energy is lower along the boundary. They span 0.19 eV, or 51% of the largest.", "with_the_segregation_energy_counted": {"about": "That difference plus the segregation energy is the change in the activation energy of the flux of Ar, while it's dilute and in equilibrium with the perfect crystal. A strongly bound one soon fills its sites, and then gains less.", "easiest_direction_less_the_perfect_crystal_eV": {"r²SCAN": -3.28, "PBEsol": -3.1, "RPBE": -3.17}, "agreement": "The methods agree on the sign. In r²SCAN, PBEsol and RPBE that flux has a lower activation energy along the boundary. They span 0.18 eV, or 5% of the largest."}, "log10_rates": {"about": "The common logarithm of (kT/h) exp(−E/kT), per second, with that activation energy as E. The prefactor is assumed, and entropies and correlation are left out, so it may be off by a few powers of ten.", "at_100_C": {"easiest direction": {"r²SCAN": -26.0, "PBEsol": -28.8, "RPBE": -24.5, "spread": 4.3}, "perfect crystal": {"r²SCAN": -29.9, "PBEsol": -33.8, "RPBE": -27.0, "spread": 6.8}}, "at_400_C": {"easiest direction": {"r²SCAN": -8.4, "PBEsol": -10.0, "RPBE": -7.6, "spread": 2.4}, "perfect crystal": {"r²SCAN": -10.6, "PBEsol": -12.8, "RPBE": -8.9, "spread": 3.9}}}}, "structures": {"of": "Ar in place of Ir, with one Ir vacancy, at the boundary, relaxed in r²SCAN", "cell_A": [[9.6125, 4.2988, 0.0], [0.0, 8.5976, 0.0], [0.0, 0.0, 26.6006]], "boundary_at_z_A": 13.3, "symbols": "Ir Ir Ir Ir Ir Ir Ir Ir Ir Ir Ir Ir Ir Ir Ir Ir Ir Ir Ir Ir Ir Ir Ir Ir Ir Ir Ir Ir Ir Ir Ir Ir Ir Ir Ir Ir Ir Ir Ir Ir Ir Ir Ir Ir Ir Ir Ir Ir Ir Ir Ir Ir Ir Ir Ir Ir Ir Ir Ir Ir Ir Ir Ir Ir Ir Ir Ir Ir Ir Ir Ir Ir Ir Ir Ir Ir Ir Ir Ir Ir Ir Ir Ir Ir Ir Ir Ir Ir Ir Ir Ir Ir Ir Ir Ir Ir Ir Ir Ir Ir Ir Ir Ir Ir Ir Ir Ir Ir Ir Ir Ir Ir Ir Ir Ir Ir Ir Ir Ir Ir Ir Ir Ir Ir Ir Ir Ir Ir Ir Ir Ir Ir Ir Ir Ir Ir Ir Ir Ir Ir Ir Ir Ir Ir Ir Ir Ir Ir Ar", "lowest_form_A": [[3.84, 0.48, 1.17], [3.84, 3.02, 1.84], [3.84, 3.0, 24.7], [3.84, 0.45, 25.37], [1.92, 2.21, 26.58], [5.77, 4.78, 1.17], [5.77, 7.32, 1.84], [5.77, 7.3, 24.7], [5.77, 4.75, 25.37], [3.84, 6.51, 26.58], [7.69, 9.08, 1.17], [7.69, 11.62, 1.84], [7.69, 11.59, 24.7], [7.69, 9.05, 25.37], [5.77, 10.81, 26.58], [9.61, 4.78, 1.17], [9.61, 7.32, 1.84], [9.61, 7.3, 24.7], [9.61, 4.75, 25.37], [7.69, 6.51, 26.58], [11.54, 9.08, 1.17], [11.54, 11.62, 1.84], [11.54, 11.59, 24.7], [11.54, 9.05, 25.37], [9.61, 10.81, 26.58], [1.92, 1.3, 2.75], [1.92, 3.86, 3.64], [3.84, 2.16, 4.46], [1.92, 0.44, 5.33], [1.92, 3.02, 6.25], [3.84, 1.31, 7.01], [3.84, 3.88, 7.94], [1.92, 2.19, 8.84], [3.84, 0.48, 9.6], [3.81, 3.02, 10.56], [1.92, 1.29, 11.36], [3.99, 1.98, 13.28], [1.92, 1.28, 15.18], [3.81, 3.0, 15.98], [3.84, 0.45, 16.94], [1.92, 2.16, 17.7], [3.84, 3.86, 18.6], [3.84, 1.28, 19.52], [1.92, 3.0, 20.29], [1.92, 0.41, 21.21], [3.84, 2.13, 22.08], [1.92, 3.83, 22.9], [1.92, 1.27, 23.78], [3.84, 5.6, 2.76], [3.85, 8.16, 3.64], [5.77, 6.46, 4.46], [3.85, 4.73, 5.34], [3.85, 7.31, 6.23], [5.78, 5.61, 7.03], [5.77, 8.19, 7.91], [3.84, 6.46, 8.79], [5.77, 4.75, 9.59], [5.77, 7.33, 10.47], [3.91, 5.62, 11.35], [3.88, 8.16, 12.05], [5.77, 6.37, 13.27], [3.88, 8.14, 14.49], [3.91, 5.6, 15.19], [5.77, 7.32, 16.07], [5.77, 4.73, 16.94], [3.84, 6.44, 17.75], [5.77, 8.17, 18.63], [5.78, 5.59, 19.51], [3.85, 7.29, 20.31], [3.85, 4.71, 21.2], [5.77, 6.43, 22.08], [3.85, 8.13, 22.9], [3.84, 5.57, 23.78], [5.77, 9.9, 2.75], [5.77, 12.46, 3.65], [7.69, 10.75, 4.46], [5.76, 9.03, 5.33], [5.76, 11.62, 6.23], [7.68, 9.91, 7.03], [7.69, 12.49, 7.91], [5.76, 10.76, 8.78], [7.68, 9.05, 9.59], [7.68, 11.63, 10.47], [5.79, 9.9, 11.39], [5.75, 12.43, 12.06], [7.69, 10.67, 13.27], [5.75, 12.41, 14.48], [5.79, 9.88, 15.16], [7.69, 11.62, 16.07], [7.69, 9.03, 16.94], [5.76, 10.74, 17.76], [7.69, 12.47, 18.63], [7.68, 9.89, 19.51], [5.76, 11.59, 20.31], [5.76, 9.01, 21.21], [7.69, 10.73, 22.08], [5.77, 12.43, 22.89], [5.77, 9.88, 23.79], [7.69, 5.6, 2.75], [7.69, 8.16, 3.65], [9.61, 6.46, 4.46], [7.69, 4.73, 5.33], [7.7, 7.32, 6.23], [9.62, 5.6, 7.02], [9.62, 8.18, 7.94], [7.7, 6.46, 8.78], [9.62, 4.77, 9.6], [9.65, 7.31, 10.55], [7.67, 5.6, 11.39], [7.71, 8.13, 12.06], [9.46, 6.28, 13.28], [7.71, 8.11, 14.48], [7.67, 5.59, 15.16], [9.65, 7.3, 15.98], [9.62, 4.75, 16.94], [7.7, 6.44, 17.76], [9.62, 8.16, 18.6], [9.62, 5.58, 19.52], [7.7, 7.3, 20.31], [7.69, 4.71, 21.21], [9.61, 6.44, 22.08], [7.69, 8.14, 22.89], [7.69, 5.58, 23.79], [9.61, 9.9, 2.76], [9.61, 12.46, 3.64], [11.54, 10.75, 4.48], [9.61, 9.03, 5.34], [9.61, 11.61, 6.23], [11.54, 9.9, 7.04], [11.54, 12.49, 7.91], [9.62, 10.76, 8.79], [11.54, 9.05, 9.68], [11.53, 11.57, 10.54], [9.54, 9.91, 11.35], [9.58, 12.46, 12.05], [11.54, 11.17, 13.26], [9.58, 12.44, 14.49], [9.54, 9.9, 15.19], [11.54, 11.56, 16.0], [11.54, 9.03, 16.85], [9.62, 10.74, 17.75], [11.54, 12.47, 18.63], [11.54, 9.88, 19.5], [9.61, 11.59, 20.31], [9.61, 9.01, 21.2], [11.54, 10.72, 22.06], [9.61, 12.43, 22.9], [9.61, 9.87, 23.78], [1.92, 4.02, 13.27]], "top_of_the_easiest_route_A": [[3.84, 0.48, 1.17], [3.84, 3.02, 1.84], [3.84, 3.0, 24.7], [3.84, 0.45, 25.37], [1.92, 2.21, 26.58], [5.77, 4.78, 1.17], [5.77, 7.32, 1.84], [5.77, 7.3, 24.7], [5.77, 4.75, 25.37], [3.84, 6.51, 26.58], [7.69, 9.08, 1.17], [7.69, 11.62, 1.84], [7.69, 11.59, 24.7], [7.69, 9.05, 25.37], [5.77, 10.81, 26.58], [9.61, 4.78, 1.17], [9.61, 7.32, 1.84], [9.61, 7.3, 24.7], [9.61, 4.75, 25.37], [7.69, 6.51, 26.58], [11.54, 9.08, 1.17], [11.54, 11.62, 1.84], [11.54, 11.59, 24.7], [11.54, 9.05, 25.37], [9.61, 10.81, 26.58], [1.92, 1.3, 2.75], [1.92, 3.86, 3.63], [3.84, 2.15, 4.44], [1.92, 0.43, 5.33], [1.92, 3.0, 6.2], [3.84, 1.3, 7.02], [3.83, 3.88, 7.88], [1.91, 2.16, 8.76], [3.82, 0.46, 9.65], [3.83, 3.08, 10.41], [1.81, 1.26, 11.29], [1.81, 3.85, 12.04], [1.92, 3.82, 14.46], [1.91, 1.27, 15.23], [3.87, 3.03, 16.05], [3.86, 0.46, 16.92], [1.95, 2.15, 17.77], [3.87, 3.88, 18.66], [3.86, 1.29, 19.54], [1.94, 3.0, 20.33], [1.93, 0.41, 21.22], [3.85, 2.13, 22.1], [1.93, 3.84, 22.9], [1.93, 1.28, 23.8], [3.84, 5.6, 2.74], [3.84, 8.15, 3.64], [5.75, 6.45, 4.44], [3.82, 4.73, 5.33], [3.83, 7.31, 6.22], [5.75, 5.6, 6.98], [5.72, 8.17, 7.92], [3.82, 6.46, 8.79], [5.76, 4.75, 9.56], [5.72, 7.32, 10.5], [3.81, 5.51, 11.43], [3.73, 7.98, 12.05], [5.75, 6.5, 13.28], [3.85, 8.05, 14.49], [3.86, 5.53, 15.15], [5.79, 7.3, 16.05], [5.79, 4.75, 16.96], [3.87, 6.44, 17.76], [5.78, 8.16, 18.64], [5.79, 5.59, 19.54], [3.86, 7.3, 20.32], [3.86, 4.71, 21.22], [5.78, 6.43, 22.1], [3.85, 8.13, 22.9], [3.85, 5.58, 23.79], [5.76, 9.9, 2.74], [5.76, 12.45, 3.64], [7.68, 10.75, 4.45], [5.75, 9.03, 5.32], [5.75, 11.61, 6.2], [7.67, 9.91, 6.99], [7.67, 12.48, 7.91], [5.76, 10.77, 8.8], [7.68, 8.98, 9.46], [6.71, 10.43, 11.22], [5.89, 12.59, 12.05], [7.8, 10.75, 13.51], [5.86, 12.48, 14.47], [5.84, 9.88, 15.28], [7.74, 11.6, 16.07], [7.72, 9.03, 16.97], [5.79, 10.75, 17.79], [7.71, 12.48, 18.65], [7.7, 9.89, 19.55], [5.78, 11.59, 20.33], [5.78, 9.01, 21.22], [7.7, 10.73, 22.1], [5.77, 12.43, 22.91], [5.77, 9.87, 23.8], [7.69, 5.59, 2.76], [7.68, 8.16, 3.64], [9.61, 6.45, 4.44], [7.68, 4.72, 5.32], [7.67, 7.31, 6.21], [9.6, 5.6, 6.99], [9.62, 8.17, 7.87], [7.66, 6.43, 8.75], [9.55, 4.73, 9.56], [9.58, 7.29, 10.44], [7.7, 5.62, 11.36], [7.66, 8.14, 12.04], [9.66, 6.38, 13.28], [7.71, 8.13, 14.47], [7.73, 5.6, 15.17], [9.63, 7.3, 16.06], [9.62, 4.74, 16.97], [7.71, 6.45, 17.78], [9.63, 8.17, 18.64], [9.63, 5.59, 19.54], [7.7, 7.29, 20.32], [7.7, 4.71, 21.23], [9.62, 6.43, 22.09], [7.7, 8.13, 22.9], [7.69, 5.58, 23.8], [9.61, 9.9, 2.74], [9.61, 12.45, 3.64], [11.52, 10.75, 4.44], [9.6, 9.03, 5.31], [9.6, 11.62, 6.23], [11.51, 9.9, 6.99], [11.52, 12.47, 7.91], [9.57, 10.75, 8.75], [11.5, 9.06, 9.58], [11.42, 11.58, 10.48], [9.43, 9.94, 11.37], [9.49, 12.42, 12.01], [11.51, 10.64, 13.26], [9.64, 12.44, 14.46], [9.66, 9.88, 15.19], [11.54, 11.6, 16.07], [11.57, 9.03, 16.96], [9.63, 10.74, 17.79], [11.55, 12.47, 18.64], [11.55, 9.88, 19.54], [9.63, 11.59, 20.33], [9.62, 9.01, 21.22], [11.54, 10.73, 22.1], [9.62, 12.43, 22.9], [9.62, 9.87, 23.8], [4.2, 1.85, 12.99]]}, "notes_on_the_results": {"doubts": ["For Ar as an interstitial, or on a site beside an interstitial Ir atom, at the boundary: its highest hop along [1-20] moves 3 atoms at once, by 6.8 Å in all, in a cell only 8.6 Å wide, so its barrier may depend on that width."]}, "run_times": ["search for forms and paths on the learned potential PET-MAD, 23 runs (107 to 151 atoms): 2 to 2,336 s each on 8 vCPUs (AMD EPYC, Intel Xeon).", "search for forms and paths on the learned potential PET-MAD, 2 runs (149 to 151 atoms): 4,175 to 8,325 s each on 16 vCPUs (AMD EPYC).", "force constants on the learned potential PET-MAD, from which DFT's optimiser starts, 17 runs (149 to 151 atoms): 56 to 315 s each on 8 vCPUs (AMD EPYC, Intel Xeon).", "r²SCAN relaxations of forms, paths and saddles in the DFT code, 24 runs (149 to 151 atoms): 15 to 184 s each on one H100.", "r²SCAN single point, with a search for lower electronic states, in the DFT code, 20 runs (107 to 151 atoms): 42 to 91 s each on one H100.", "PBEsol stresses of the perfect crystal, for its lattice, in the DFT code (1 atoms): 5 s on 16 vCPUs (AMD EPYC).", "PBEsol single point, with a search for lower electronic states, in the DFT code, 9 runs (149 to 151 atoms): 23 to 32 s each on one H100.", "RPBE stresses of the perfect crystal, for its lattice, in the DFT code (1 atoms): 5 s on 16 vCPUs (AMD EPYC).", "RPBE single point, with a search for lower electronic states, in the DFT code, 9 runs (149 to 151 atoms): 25 to 49 s each on one H100.", "r²SCAN single point, with a search for lower electronic states, in the DFT code, 2 runs (108 to 150 atoms): 49 to 64 s each on one H200.", "PBEsol single point, with a search for lower electronic states, in the DFT code (150 atoms): 23 s on one H200.", "RPBE single point, with a search for lower electronic states, in the DFT code (150 atoms): 28 s on one H200.", "r²SCAN relaxations of forms, paths and saddles in the DFT code, 4 runs (107 to 108 atoms): 399 to 800 s each on 8 vCPUs (AMD EPYC 9755).", "PBEsol single point, with a search for lower electronic states, in the DFT code, 4 runs (107 to 108 atoms): 218 to 260 s each on 8 vCPUs (AMD EPYC, AMD EPYC 9755).", "RPBE single point, with a search for lower electronic states, in the DFT code, 4 runs (107 to 108 atoms): 229 to 279 s each on 8 vCPUs (AMD EPYC, AMD EPYC 9755)."]}